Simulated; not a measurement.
{"formula": "Tl2Cr2SnSe6", "space_group": "C2/m", "property": "Bader charges", "method": {"name": "r²SCAN+rVV10, with Bader's analysis of the density", "program": "our DFT code", "known_error": "In our tests on over 100 crystals, our DFT code's and VASP's mean charges of an element differed by 0.01 e in the median, and by about 0.3 e at most, in perchlorates, where our DFT code's match a calculation with all the electrons."}, "notes": ["A Bader charge is not an oxidation state: in a salt it's usually smaller, and in an alloy it also counts how the atoms share the space.", "Our own script averages the atoms' charges, and gives any maximum of the density on a bond between two like atoms of a non-metal or metalloid to those atoms.", "The values leave out spin–orbit coupling.", "The remaining notes are on the crystal's structure and ground state.", "Without a U, the gap in r²SCAN+rVV10 of a compound with moments on an open d shell can be several times too narrow.", "r²SCAN+rVV10 can choose the wrong magnetic order, or give one to a crystal that really has none."], "structure": {"cell": {"a": 6.512, "b": 11.339, "c": 7.935, "beta": 105.11}, "sites": [["Tl", "4g", 0, 0.1598, 0], ["Cr", "4h", 0, 0.332, 0.5], ["Sn", "2c", 0, 0, 0.5], ["Se", "4i", 0.2945, 0, 0.3148], ["Se", "8j", 0.2357, 0.1739, 0.6876]], "relaxed_in": "r²SCAN+rVV10", "starting_structure": "a calculated one from the Alexandria database"}, "values": {"mean_charges_e": {"Tl": 0.59, "Cr": 1.27, "Sn": 1.37, "Se": -0.85}, "mean_basin_volumes_Å3": {"Tl": 30.7, "Cr": 10.8, "Sn": 16.7, "Se": 29.8}}, "ground_state": {"method": "r²SCAN+rVV10", "program": "our DFT code", "energy_above_hull_meV_per_atom": 0, "magnetic_order": "antiferromagnetic"}, "run_times": {"this_property": ["Our DFT code, r²SCAN+rVV10 single point with Bader charges (22 atoms, 96 k-points, spin-polarised): 85 s on 16 vCPUs (AMD EPYC)."]}}